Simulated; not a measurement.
{"step": "Al(C2H5)3* + ScCl3* → Al(C2H5)3Cl* + ScCl2*", "face": "Al₃Sc(111)", "about": "Part of a network of reactions for the thermal atomic layer deposition of Al3Sc on itself. The slab was cut from the crystal at rev-vdW-DF2's lattice (a = 4.094 Å), and is 7.3 Å thick, with its lowest 50% of atoms held and Al and Sc outermost. In rev-vdW-DF2 it had the lowest surface energy of 9 endings of 5 low-index faces that aren't polar, each in its smallest cell, at chemical potentials midway between those of the film's equilibria with its two neighbouring solids. In rev-vdW-DF2's tests of this slab with Cl, CO and an adatom, a finer k-mesh than the energies' moved an energy of adsorption by up to 0.03 eV (2.3%), a wider cell (where the site was the same) by 0.04 eV (2.8%), and more held layers by 0.11 eV (7.6%), where the percentages are of those energies' mean size.", "method": "Plane-wave PAW DFT in our DFT code. rev-vdW-DF2 made the structures and vibrations, from starts that learned potentials proposed, and r²SCAN+rVV10, optB88-vdW and RPBE are single points on those structures. optB88-vdW is close kin to rev-vdW-DF2, so their agreement shows little, and RPBE has no dispersion, so it binds large fragments too weakly. A star marks what is adsorbed. Each fragment is alone in its cell on a clean face, where a film that grows is crowded and rough. Energies are electronic, with no zero-point energy unless they say so. The slab is Al84Sc28, with its lowest 56 atoms held, in a cell of 2.03 nm² by 27.5 Å, with a dipole correction. Its k-mesh is 2×2 shifted for structures and 2×2 shifted for energies, which are extrapolated from a Gaussian smearing of 0.2 eV. Each energy had a search for lower electronic states. rev-vdW-DF2's also tested for a magnet, and the other methods have spin only where it found one. Wavenumbers are with the slab held still, so by the reduced mass the stretch of a bond to one of its atoms is too low, by up to about half where that atom is much the lighter. Reactants and products are each at their lowest found, and apart, from runs that aren't among those timed here. For a metal complex that any cycle doses, a whole silane, H2, O2, O3 and N2O, that is only among the forms in which it lands from the gas. Atoms count as bonded within 1.22 times the sum of their covalent radii plus 0.1 Å, and hollows of different stacking aren't told apart.", "search": "The learned potential PET-MAD began 18 scans and 40 guesses with the bonds half made, and refined the lowest, which it also tried at 24 other places. Another learned potential climbed from 32 copies of the lowest tops. DFT tried 2 of the lowest paths, and a lower one may exist. Moves between sites and conformers are taken to be faster than the step. One calculator jumped between all these structures, which is the likely cause of any warning on its trajectory's energy.", "known_errors": ["Against 15 barriers of small molecules on Ru, Rh, Ir and NiAl, derived from measurements (three are those of functionals that match molecular beams, one of them RPBE), the mean absolute error was 0.41 eV (46% of the mean size) in rev-vdW-DF2, 0.50 (55%) in r²SCAN+rVV10, 0.35 (39%) in optB88-vdW and 0.16 (18%) in RPBE. On average rev-vdW-DF2 put the 7 from the gas 0.56 eV (77%) too low, the 5 splittings on the surface 0.29 eV (31%) too low and the 3 recombinations 0.28 eV (22%) too high. In rev-vdW-DF2, 29 differences between them of over 0.2 eV (0.87 on average) were 58% off, and 86% had the right sign. So rev-vdW-DF2 missed our pass mark (0.2 eV and 25%, with differences under 50% off and 85% right in sign). RPBE met it. Trends between faces are barely tested. No measured case had a halogen, a precursor or a large ligand, or was on Mo or a silicide.", "In all 26 whole reactions that were checked against tabulated enthalpies (of metal halides, carbonyls and RuO₄), all four methods put the way from the gaseous precursor to the film too far uphill, by a mean 1.6 to 1.9 eV a molecule (47% to 57% of the mean size). Their spread doesn't show this error, and how it's shared among the steps is unknown.", "A random 162 steps were searched again on PET-MAD alone, about three times as hard and from another seed. In rev-vdW-DF2 its top was over 0.1 eV lower (about 14% of a typical barrier) in 24, and that much higher in 11. Only 10 of the lower ones were converged saddles that lead to the products, and those were at most 0.5 eV lower.", "As a test of the program alone, VASP made r²SCAN+rVV10 single points on the same structures for 1099 steps of smaller fragments without spin. Its barriers differed from our DFT code's by a mean 0.004 eV (0.6% of their mean size), and by at most 0.03."], "outcome": "The top is a saddle that was converged on DFT's forces, with a negative curvature along its mode. DFT relaxations from its two sides gave the structures before and after it. Those could stop at 0.05 eV/Å, so either may be a shelf and no true minimum. It's the highest point of a path of several stages, not all of which DFT followed.", "top_above_the_reactants_eV": {"r²SCAN+rVV10": 1.42, "optB88-vdW": 1.41, "RPBE": 1.31}, "reaction_energy_eV": {"rev-vdW-DF2": 1.12, "r²SCAN+rVV10": 1.17, "optB88-vdW": 1.09, "RPBE": 0.87, "range": "0.30 eV, 28% of their mean size (0.08 eV without RPBE)", "signs": "agree"}, "rates": {"about": "By transition-state theory, at kT/h over the highest in free energy of the top and the two sides, with no tunnelling, diffusion or count of equivalent paths. Where two fragments meet, a constant is per site, and is to be multiplied by both coverages. The adsorbate's atoms vibrate harmonically on a rigid slab, with imaginary modes and those under 50 cm⁻¹ raised to that, which understates the entropy of what is loosely bound.", "°C": [200, 300, 400], "forward": {"rev-vdW-DF2_zero_point_change_to_the_top_eV": -0.01, "rev-vdW-DF2_prefactor_over_the_top_at_300_°C_per_s": "7.3e+11", "log10_rate_constant_per_s": {"rev-vdW-DF2": [-3.3, -0.6, 1.2], "r²SCAN+rVV10": [-3.1, -0.5, 1.3], "optB88-vdW": [-3.0, -0.4, 1.4], "RPBE": [-1.9, 0.4, 2.1], "range": [1.4, 1.0, 0.9], "range_without_RPBE": [0.3, 0.2, 0.2]}}, "backward": {"rev-vdW-DF2_zero_point_change_to_the_top_eV": -0.04, "rev-vdW-DF2_prefactor_over_the_top_at_300_°C_per_s": "1.2e+11", "log10_rate_constant_per_s": {"rev-vdW-DF2": [8.2, 8.7, 9.0], "r²SCAN+rVV10": [8.9, 9.2, 9.5], "optB88-vdW": [8.1, 8.6, 8.9], "RPBE": [6.9, 7.6, 8.1], "range": [2.0, 1.6, 1.4], "range_without_RPBE": [0.8, 0.6, 0.6]}}}, "in_rev-vdW-DF2": {"apart": {"Al(C2H5)3*": "Al to 2 Al and 1 Sc; C to 1 Sc; H to 1 Sc", "ScCl3*": "Sc to 3 Al; Cl to 1 Sc (×3)", "Al(C2H5)3Cl*": "C to 1 Sc; H to 1 Sc; Cl to 1 Al and 1 Sc", "ScCl2*": "Sc to 3 Al and 2 Sc; Cl to 1 Sc (×2)"}, "along_the_path": {"before": {"eV_against_the_top_on_the_structures_mesh": -0.86, "parting_Sc23–Cl24_Å": 2.44, "forming_Al1–Cl24_Å": 2.41, "bonded": "C to 1 Sc; H to 1 Sc; Sc to 3 Al and 2 Sc; Cl to 1 Sc (×2)"}, "top": {"eV_against_the_top_on_the_structures_mesh": 0.0, "parting_Sc23–Cl24_Å": 3.72, "forming_Al1–Cl24_Å": 2.22, "bonded": "Sc to 3 Al; Cl to 1 Sc (×2)"}, "after": {"eV_against_the_top_on_the_structures_mesh": -0.38, "parting_Sc23–Cl24_Å": 5.67, "forming_Al1–Cl24_Å": 2.18, "bonded": "Sc to 3 Al and 1 Sc; Cl to 1 Sc (×2)"}}, "at_the_top": {"bonds_to_the_slab_Å": {"Sc23–Al(s)": [2.87, 2.9, 2.93], "Cl25–Sc(s)": [2.54], "Cl26–Sc(s)": [2.59]}, "own_bonds_Å": {"Al1–C2": 2.03, "C2–C5": 1.53, "Al1–C9": 2.08, "C9–C12": 1.53, "Al1–C16": 1.98, "C16–C19": 1.54, "C9–Sc23": 2.65, "H11–Sc23": 2.12, "C12–Sc23": 2.49, "H13–Sc23": 2.28, "Al1–Cl24": 2.22, "Sc23–Cl25": 2.49, "Sc23–Cl26": 2.51}, "bader_charge_e": -0.74, "bader_charges_e": {"Al1": 2.29, "C2": -0.59, "C5": -0.02, "C9": -0.57, "C12": -0.11, "C16": -0.63, "C19": 0.04, "Sc23": 1.57, "Cl24": -0.82, "Cl25": -0.7, "Cl26": -0.72}, "work_function_eV": {"clean": 4.43, "with_it": 5.06}, "d_band_centre_of_the_bonded_atoms_when_clean_eV": 1.96, "largest_move_of_a_slab_atom_Å": 0.35, "wavenumbers_cm-1": "47i 15 43 46 47 57 60 75 82 93 97 108 128 140 156 158 174 180 191 220 225 240 252 256 270 283 293 322 351 388 469 513 528 551 603 625 861 870 889 898 928 932 973 984 987 1042 1124 1164 1165 1194 1216 1305 1332 1358 1367 1395 1408 1413 1445 1450 1454 1458 1465 2630 2673 2678 2782 2800 2811 2887 2889 2913 2932 2933 2958 2976 2977 2998", "structure_Å": "Al1 0.00 0.00 4.19; C2 0.78 1.58 3.19; H3 1.28 1.15 2.29; H4 1.62 1.95 3.82; C5 -0.10 2.76 2.79; H6 -0.96 2.45 2.16; H7 0.48 3.57 2.25; H8 -0.54 3.27 3.66; C9 -0.24 -1.61 2.90; H10 -1.21 -1.54 2.37; H11 0.50 -1.27 2.11; C12 -0.02 -3.02 3.47; H13 0.14 -3.83 2.71; H14 -0.93 -3.36 3.99; H15 0.77 -3.04 4.24; C16 -1.65 0.32 5.24; H17 -2.36 0.88 4.61; H18 -1.42 0.99 6.09; C19 -2.33 -0.96 5.76; H20 -2.64 -1.62 4.93; H21 -3.23 -0.76 6.36; H22 -1.65 -1.55 6.40; Sc23 2.04 -2.72 2.12; Cl24 1.71 -0.87 5.32; Cl25 3.86 -1.06 2.50; Cl26 2.94 -5.02 2.61; Al(s) 3.52 -3.09 -0.32; Al(s) 0.76 -4.03 -0.18; Al(s) 1.37 -1.19 -0.26; Sc(s) 4.07 -0.32 0.07; Sc(s) 2.99 -5.83 0.15"}}, "notes": ["Whatever has over nine atoms other than H is in a wider cell than the rest. Each energy is taken against its own cell's clean slab."], "run_times": ["a search for a fragment's poses with the learned potential PET-MAD (134 atoms): 2,433 s on 16 vCPUs (Intel Xeon).", "a search for a step's saddles with the learned potential PET-MAD (138 atoms): 4,697 s on 16 vCPUs (Intel Xeon).", "rev-vdW-DF2 search for a saddle and its ends in our DFT code, with the learned potential PET-MAD choosing the steps (138 atoms): 1,400 s on 16 vCPUs (AMD EPYC).", "rev-vdW-DF2 relaxation of a slab in our DFT code (112 atoms): 53 s on 16 vCPUs (AMD EPYC).", "rev-vdW-DF2 single point on a slab in our DFT code, with a search for lower electronic states, 3 runs (112 to 138 atoms): 47 to 405 s each on 16 vCPUs (AMD EPYC).", "r²SCAN+rVV10 single point on a slab in our DFT code, with a search for lower electronic states, 2 runs (112 to 138 atoms): 153 to 159 s each on 16 vCPUs (AMD EPYC).", "optB88-vdW single point on a slab in our DFT code, with a search for lower electronic states, 2 runs (112 to 138 atoms): 37 to 49 s each on 16 vCPUs (AMD EPYC).", "RPBE single point on a slab in our DFT code, with a search for lower electronic states, 2 runs (112 to 138 atoms): 37 to 49 s each on 16 vCPUs (AMD EPYC, Intel Xeon).", "searches for saddles and their ends with a learned potential, and not DFT (138 atoms): 31 s on one shared H100.", "rev-vdW-DF2 force constants of an adsorbate by finite differences in our DFT code, 5 runs (138 atoms): 707 to 1,936 s each on 16 vCPUs (AMD EPYC, Intel Xeon)."]}